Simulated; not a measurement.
{"formula": "Li4Al3Ge3O12Cl", "space_group": "P-43n", "property": "relaxed structure and formation energy", "method": {"name": "r²SCAN", "program": "dft", "known_error": "On oxides and halides in our tests, it missed measured formation enthalpies by 0.07 eV per atom and volumes by 1% on average. Its competing phases and elements may have used one too. Put on one zero, their energies agreed within 0.13 meV per atom in nine of ten, but about one magnetic run in fifty ended in another state."}, "notes": ["A learned potential took the relaxation's first steps, and DFT finished it. No distortion of lower symmetry was looked for, except any that an order of spins or orbitals brings, so the crystal may be unstable against one.", "The hull is built from a list of measured and predicted phases of these elements, in the same method. Most of those were relaxed by a learned potential and then loosely by DFT, which in a few left the potential's cell as it was.", "Our list of phases has no other structure of this formula, so none was compared.", "The gap in r²SCAN is typically 20 to 30% too narrow, by our tests."], "values": {"formation_energy_eV_per_atom": -2.46, "energy_above_hull_meV_per_atom": 12, "cohesive_energy_eV_per_atom": 5.25, "band_gap_eV": 5.0, "gap_is_direct": true, "least_direct_gap_eV": 5.0, "density_g_per_cm3": 2.9, "volume_Å3_per_atom": 13.78, "magnetic_order": "none", "dimensions_of_bonding": 3, "is_polar": false, "nearest_neighbours_Å": {"Al–O": 1.75, "Ge–O": 1.75, "Li–O": 2.0, "Li–Cl": 2.56}, "neighbours": {"Li": "3 O at 2.00 Å and 1 Cl at 2.56 Å [LiO₃Cl tetrahedron, angles 106 to 113°]", "Al": "4 O at 1.75 Å [AlO₄ tetrahedron]", "Ge": "4 O at 1.75 Å [GeO₄ tetrahedron]", "O": "1 Ge at 1.75 Å, 1 Al at 1.75 Å (Ge–O–Al 120°) and 1 Li at 2.00 Å", "Cl": "4 Li at 2.56 Å"}, "shortest_distances_of_other_pairs_Å": {"Al–Ge": 3.04, "Li–Al": 3.25, "Li–Ge": 3.25}, "lowest_mixture_of_other_formulas": [{"formula": "LiAlGeO4", "space_group": "R3", "share_of_atoms": 0.913, "formation_energy_eV_per_atom": -2.51, "structure_is_from": "the Materials Project"}, {"formula": "LiCl", "space_group": "Fm-3m", "share_of_atoms": 0.087, "formation_energy_eV_per_atom": -2.071, "structure_is_from": "the Materials Project"}], "energy_above_that_mixture_meV_per_atom": 12}, "structure": {"cell": {"a": 8.591}, "sites": [["Li", "8e", 0.1717, 0.1717, 0.1717], ["Al", "6c", 0.25, 0.5, 0], ["Ge", "6d", 0.25, 0, 0.5], ["O", "24i", 0.1002, 0.3634, 0.6371], ["Cl", "2a", 0, 0, 0]], "relaxed_in": "r²SCAN", "before_relaxation": {"source": "a calculated one from the Materials Project", "space_group": "P-43n", "cell": {"a": 8.718}, "sites": [["Li", "8e", 0.1731, 0.1731, 0.1731], ["Al", "6c", 0.25, 0.5, 0], ["Ge", "6d", 0.25, 0, 0.5], ["O", "24i", 0.0981, 0.3623, 0.6379], ["Cl", "2a", 0, 0, 0]]}}, "notes_on_the_results": {"notes": ["Through its 3 O and 1 Cl, Li shares corners with 3 Li (Li–Cl–Li 109°), 3 Al and 3 Ge. Through its 4 O, Al shares corners with 4 Li and 4 Ge. Through its 4 O, Ge shares corners with 4 Li and 4 Al.", "The formation energy is relative to bcc Li, fcc Al, diamond Ge, O₂ molecules and Cl₂ molecules.", "The relaxed crystal is itself among the listed phases, one from the Materials Project, and the Materials Project or the COD lists a sample in its space group.", "No moments survive from a start with parallel spins.", "The band gap is direct, at Γ."]}, "run_times": {"relaxation_and_ground_state": ["The learned potential PET-MAD, first guess at the structure, which DFT may not use (46 atoms): 23 s on 4 vCPUs (Intel Xeon).", "r²SCAN single point (46 atoms, 3×3×3 k-mesh, spin-polarised): 22 s on 16 vCPUs (AMD EPYC).", "r²SCAN single point (46 atoms, 54 k-points): 39 s on 4 vCPUs (AMD EPYC).", "r²SCAN relaxation (46 atoms, 3×3×3 k-mesh, 4 steps): 14 s on 16 vCPUs (AMD EPYC).", "r²SCAN single point with band energies, 2 runs (46 atoms, 3×3×3 k-mesh): 17 s (bands at 15 k-points) and 28 s (bands at 26 k-points) on 16 vCPUs (AMD EPYC).", "Together these used 26 vCPU-minutes."]}}